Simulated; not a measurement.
{"formula": "Ba5Ta4O15", "space_group": "P-3m1", "property": "core-level binding energy in X-ray photoemission", "of": {"line": "Ta 4f7/2"}, "method": {"name": "HSE06 without the valence electrons' spin–orbit coupling, with a core electron taken out of one atom in a supercell of 72 atoms, and the valence electrons relaxed (ΔSCF)", "program": "dft", "known_error": "In our tests without moments, this calculation in HSE06 put 15 measured lines of elements past Ti too low by 0.4 to 2.8 eV, so only differences between one element's crystals should be set against measurements."}, "notes": ["The hole leaves the supercell charged. The DFT code adds 0.45 eV for its periodic images, with the electrons' permittivity of 4.1 to 4.5 that it gives in r²SCAN.", "Counted from the valence band's top, an energy tells as much of that top as of the atom's charge, and a spectrum that is counted from the Fermi level would lie higher.", "By the DFT code's own estimate, its PAW data for the atom with the hole could move these energies by up to 0.25 eV.", "The sites of Ta are numbered as the structure lists them, and a value without a site is the mean over its atoms.", "The energies are the calculation's own, with no measured line to set their scale. In the supercell, the DFT code's search for a lower state of the electrons was off. Satellites, vibrations and surfaces are left out.", "The remaining notes are on the crystal's structure and ground state.", "In a wide-gap oxide of Ti, V, Nb, Ta, Mo or W, the gap in r²SCAN is typically 0 to 15% below the measured edge of absorption, by our tests.", "With spin–orbit coupling a gap in r²SCAN is usually too narrow, so it needn't be nearer the real one than the gap without."], "structure": {"cell": {"a": 5.8, "c": 11.85}, "sites": [["Ba", "1a", 0, 0, 0], ["Ba", "2d", "1/3", "2/3", 0.2114], ["Ba", "2d", "1/3", "2/3", 0.5681], ["Ta", "2c", 0, 0, 0.3137], ["Ta", "2d", "1/3", "2/3", 0.8962], ["O", "3e", 0.5, 0, 0], ["O", "6i", 0.1633, 0.8367, 0.3859], ["O", "6i", 0.1689, 0.8311, 0.8093]], "relaxed_in": "r²SCAN", "starting_structure": "a measured one from the Crystallography Open Database"}, "values": {"binding_energy_from_the_valence_band_top_eV": 22.57, "binding_energy_from_the_valence_band_top_by_site_eV": {"Ta1": 22.14, "Ta2": 22.99}, "counted_from": "the valence band's top"}, "ground_state": {"method": "r²SCAN", "program": "dft", "energy_above_hull_meV_per_atom": 0, "magnetic_order": "none"}, "notes_on_the_results": {"notes": ["The same calculation in plain r²SCAN gives a mean of 23.63 eV. Part of that difference is the core's own, and alike in all of the element's crystals."]}, "run_times": {"this_property": ["HSE06 single point (24 atoms, 24 k-points): 24 s on 16 vCPUs (AMD EPYC).", "r²SCAN DFPT permittivity and Born charges with their ground state (24 atoms, 36 k-points, 36-point k-mesh for the density and further k-points of its own for the field's response): 22 s on 16 vCPUs (AMD EPYC).", "pydefect, image-charge correction: 3 s on 4 vCPUs (AMD EPYC).", "HSE06 ΔSCF core-level binding energy from a ground state and a spin-polarised core-hole run, 2 runs (72 atoms, 2×2×2 k-mesh): 12 to 16 min each on 32 vCPUs (AMD EPYC).", "r²SCAN single point (24 atoms, 24 k-points): 11 s on 4 vCPUs (AMD EPYC).", "r²SCAN ΔSCF core-level binding energy from a ground state and a spin-polarised core-hole run, 2 runs (72 atoms, 2×2×2 k-mesh): 55 to 58 s each on 16 vCPUs (AMD EPYC).", "Together these used 16 vCPU-hours."]}}